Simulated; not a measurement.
{"formula": "Zn3InAlO6", "space_group": "R3m", "property": "electric field gradients and quadrupole couplings", "method": {"name": "r²SCAN", "program": "dft", "known_error": "In our tests on 74 crystals, 83 quadrupole couplings of various elements lay typically 10% from the measured ones, and within 25% four times in five, though small ones can be far off."}, "notes": ["The gradients are for atoms at rest. Vzz is the tensor's principal value of largest size. A coupling is the size of eQVzz/h, for the isotope's tabulated quadrupole moment Q (Stone, IAEA, INDC(NDS)-0833, 2021). A site's number counts its element's sites in the structure's order.", "Spin–orbit coupling is left out, which can move the gradients at and beside In. In our tests it moved some heavy elements' by next to nothing, and Bi's in Bi₂Se₃ by over half.", "The remaining notes are on the crystal's structure and ground state.", "The gap of an oxide of Zn, Cd, In or tetravalent Sn in r²SCAN is often half the real one."], "structure": {"cell": {"a": 3.249, "c": 41.285}, "sites": [["Zn", "3a", 0, 0, 0], ["Zn", "3a", 0, 0, 0.1222], ["Zn", "3a", 0, 0, 0.5184], ["In", "3a", 0, 0, 0.2592], ["Al", "3a", 0, 0, 0.3944], ["O", "3a", 0, 0, 0.0612], ["O", "3a", 0, 0, 0.1699], ["O", "3a", 0, 0, 0.349], ["O", "3a", 0, 0, 0.44], ["O", "3a", 0, 0, 0.5659], ["O", "3a", 0, 0, 0.9527]], "relaxed_in": "r²SCAN", "starting_structure": "a calculated one, made by putting other elements into a structure from the Materials Project or the Crystallography Open Database and relaxing it with the learned potential PET-OMat"}, "values": {"sites": {"Zn1": {"Vzz_1e21_V_per_m2": -0.75, "asymmetry": 0.0, "isotope": "67Zn", "quadrupole_coupling_size_MHz": 2.22, "highest_NQR_line_MHz": 0.667}, "Zn2": {"Vzz_1e21_V_per_m2": -0.78, "asymmetry": 0.0, "isotope": "67Zn", "quadrupole_coupling_size_MHz": 2.3, "highest_NQR_line_MHz": 0.69}, "Zn3": {"Vzz_1e21_V_per_m2": 0.136, "asymmetry": 0.0, "isotope": "67Zn", "quadrupole_coupling_size_MHz": 0.402, "highest_NQR_line_MHz": 0.12}, "In": {"Vzz_1e21_V_per_m2": 6.05, "asymmetry": 0.0, "isotope": "115In", "quadrupole_coupling_size_MHz": 113, "highest_NQR_line_MHz": 18.8}, "Al": {"Vzz_1e21_V_per_m2": -2.53, "asymmetry": 0.0, "Vzz_axis": "along c (towards a neighbouring O)", "isotope": "27Al", "quadrupole_coupling_size_MHz": 8.95, "highest_NQR_line_MHz": 2.69}, "O1": {"Vzz_1e21_V_per_m2": -8.34, "asymmetry": 0.0, "isotope": "17O", "quadrupole_coupling_size_MHz": 5.16, "highest_NQR_line_MHz": 1.55}, "O2": {"Vzz_1e21_V_per_m2": -0.24, "asymmetry": 0.0, "isotope": "17O", "quadrupole_coupling_size_MHz": 0.149, "highest_NQR_line_MHz": 0.045}, "O3": {"Vzz_1e21_V_per_m2": -0.23, "asymmetry": 0.0, "isotope": "17O", "quadrupole_coupling_size_MHz": 0.142, "highest_NQR_line_MHz": 0.043}, "O4": {"Vzz_1e21_V_per_m2": -0.147, "asymmetry": 0.0, "isotope": "17O", "quadrupole_coupling_size_MHz": 0.091, "highest_NQR_line_MHz": 0.027}, "O5": {"Vzz_1e21_V_per_m2": 1.26, "asymmetry": 0.0, "isotope": "17O", "quadrupole_coupling_size_MHz": 0.78, "highest_NQR_line_MHz": 0.234}, "O6": {"Vzz_1e21_V_per_m2": 1.36, "asymmetry": 0.0, "isotope": "17O", "quadrupole_coupling_size_MHz": 0.84, "highest_NQR_line_MHz": 0.252}}}, "ground_state": {"method": "r²SCAN", "program": "dft", "energy_above_hull_meV_per_atom": 33, "magnetic_order": "none"}, "notes_on_the_results": {"notes": ["By Löwdin's projections, Al's p orbital along the axis of Vzz holds 0.46 electrons, and the two across it 0.40 each on average. These counts move charge from anions to cations, so they compare only between sites with like neighbours, and to about 0.03 electron. In our tests an imbalance of under 0.2 electron followed the gradient poorly."]}, "run_times": {"this_property": ["r²SCAN single point with electric field gradients (11 atoms, 361 k-points): 17 s on 4 vCPUs (AMD EPYC).", "r²SCAN single point (11 atoms, 361 k-points): 20 s on 4 vCPUs (AMD EPYC).", "Together these used 2.5 vCPU-minutes."]}}